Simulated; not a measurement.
{"formula": "MgAg2Zn", "space_group": "Fm-3m", "property": "vacancy", "of": {"defect": "Ag vacancy", "charge": 0}, "method": {"name": "r²SCAN supercell, relaxed in a fixed cell", "program": "dft", "known_error": "In 25 pure metals the vacancy's energy was 0.3 eV from the measured one on average and up to 1.1 eV off; no alloy or metallic compound was checked, and of magnetic compounds only two oxides, whose O vacancies were 0.3 and 0.9 eV too high."}, "notes": ["It is in a supercell of 64 atoms that repeats every 11.1 Å.", "In the compound the chemical potential of Ag is at most its element's, and wherever it is lower, the vacancy costs less by as much."], "caution": "Some of these results are doubtful; see the notes after them.", "structure": {"cell": {"a": 6.421}, "sites": [["Mg", "4a", 0, 0, 0], ["Ag", "8c", 0.25, 0.25, 0.25], ["Zn", "4b", 0.5, 0.5, 0.5]], "relaxed_in": "r²SCAN", "starting_structure": "a measured one from the Crystallography Open Database"}, "values": {"formation_energy_with_its_atom_put_in_its_element_eV": 0.2, "the_same_with_no_atom_moved_eV": 0.77, "element_as": "fcc Ag (space group Fm-3m)", "change_of_net_moment_muB": 0.0}, "ground_state": {"method": "r²SCAN", "program": "dft", "energy_above_hull_meV_per_atom": 4, "magnetic_order": "none"}, "notes_on_the_results": {"notes": ["Relaxing moves the nearest atoms: 4 Mg by 0.63 Å inwards; 4 Zn by 0.12 Å outwards; 6 Ag by 0.15 Å outwards. The distances that shorten by 0.4 Å or more, to under 3.6 Å, are 6 Mg–Mg from 4.54 to 3.51 Å.", "One Ag lies 7.2 Å away, about as far as the supercell reaches, yet its bond to one Ag, which is 4.5 Å from the defect, goes from 3.21 to 3.31 Å. So the distortion may be that of the defect and its copies together, and a lone one's may differ. A learned potential (PET-OMat) gave DFT its first guess, and found no other low minimum by pushing the atoms around this vacancy. From the undistorted crystal, DFT reached the same energy."]}, "run_times": {"this_property": ["The learned potential PET-OMat, relaxations of a supercell with a vacancy (63 atoms, 1 defect position): 33 s on 16 vCPUs (AMD EPYC).", "r²SCAN relaxation in a fixed cell, 3 runs (3×3×3 k-mesh): from 30 s (63 atoms, 4 steps) to 46 s (63 atoms, 8 steps) on 16 vCPUs (AMD EPYC), summing to 1.8 min.", "r²SCAN single point, 6 runs (63 atoms): from 22 s (3×3×3 k-mesh) to 78 s (6×6×6 k-mesh) on 16 vCPUs, summing to 4.7 min.", "r²SCAN single point, 2 runs (4 atoms): 5 s (432 k-points) and 10 s (3,456 k-points) on 4 vCPUs (AMD EPYC).", "Together these used 1.9 vCPU-hours.", "Its runs, timed or not, include those on the perfect crystal, but not any shared ones behind its element's energy."]}}